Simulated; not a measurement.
{"formula": "KCu3S2", "space_group": "C2/m", "property": "each d shell's own U and V, and the gap and moments with them", "method": {"name": "linear response for U and V, starting from the crystal as relaxed in r²SCAN", "program": "dft", "settings": {"element": "Cu"}, "run_in": "PBEsol+U+V", "as_run": ["Linear response in the DFT code, in PBEsol, gives this crystal no U. Cu has a full d shell, with every orbital at least 96% filled, and a full shell barely responds to a shift of its levels, so that a U from it would mean nothing."], "in_general": "U, the repulsion within a d shell, and V, that with the ligands' p shells, come from their occupations' response to shifted levels, self-consistently in PBEsol, on the ground state's structure and magnetic order. A U belongs to its functional and orbitals, here the 2+ ions'. Gaps missed measured ones by 0.7 eV on average. A 3d oxide's valence top can be falsely O p, as in LiCoO₂. The DFT code calculates the states, their responses and each U and V. Our own scripts take means, gaps and orbitals' shares from its outputs, and the middle of any V that it gives only as a range."}, "structure": {"cell": {"a": 14.52, "b": 3.869, "c": 8.246, "beta": 113.04}, "sites": [["K", "4i", 0.1338, 0, 0.0434], ["Cu", "4i", 0.0649, 0, 0.4115], ["Cu", "4i", 0.31, 0, 0.5799], ["Cu", "4i", 0.4061, 0, 0.3614], ["S", "4i", 0.1935, 0, 0.691], ["S", "4i", 0.4774, 0, 0.7589]], "relaxed_in": "r²SCAN", "starting_structure": "a measured one from the Crystallography Open Database"}, "values": {"mean_U_by_linear_response_in_eV": null, "mean_V_to_the_ligands_by_linear_response_in_eV": null, "band_gap_by_PBEsol+U+V_in_eV": null, "largest_moment_of_an_atom_by_PBEsol+U+V_in_μB": null, "d_share_of_the_valence-band_top_by_PBEsol+U+V_in_%": null}, "notes_on_the_results": {"notes": ["Linear response in the DFT code, in PBEsol, gives this crystal no U. Cu has a full d shell, with every orbital at least 96% filled, and a full shell barely responds to a shift of its levels, so that a U from it would mean nothing."]}, "run_times": {"this_calculation": ["PBEsol+U+V ground state (12 atoms, 10 k-points): 2 s on 16 vCPUs (AMD EPYC)."]}}